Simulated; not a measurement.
{"formula": "V2RuPt2", "space_group": "C2/m", "property": "magnetocrystalline anisotropy and orbital moments", "method": {"name": "r²SCAN with spin–orbit coupling, in the projected form, by second variation, summed by tetrahedra, without the spins' canting", "program": "dft", "known_error": "On 20 ferromagnetic metals in our tests, given their measured structures and orders, it had the measured easy direction for 16 and the anisotropy constant within a factor of two for 10, but another order can reverse its sign. r²SCAN has no unique form for spins that can tilt. On 60 random magnets with small cells, in the DFT code but with smearing, older PAW data and coarser k-meshes, the spin–orbit part in its multicollinear form, which we trust less, differed from the projected form's by a median of 21%, and had the other sign for 6."}, "notes": ["In the calculated order, spins are opposed in all of the V–V pairs at 2.79 Å and in none at 2.81 Å. The real crystal's pattern can be another.", "With so heavy an element, second variation can be a third off a self-consistent result.", "The anisotropy is for 0 K, and includes the dipolar energy. We haven't tested the orbital moments against measurements.", "The remaining notes are on the crystal's structure and ground state.", "r²SCAN can give a metal moments that are too large, or that the real one lacks, and can choose the wrong order."], "values": {"anisotropy_constant_MJ_per_m3": 0.62, "anisotropy_energy_meV_per_magnetic_atom": 0.14, "easy_axis": "b", "hard_axis": "[0.53 0 1]", "direction_is_clear_of_the_k_point_error": true, "orbital_moments_μB": {"spins along b": {"V": 0.017, "Ru": 0.035}, "spins along [4 0 −1]": {"V": 0.027, "Ru": 0.034}}}, "structure": {"cell": {"a": 8.452, "b": 3.83, "c": 5.942, "beta": 132.59}, "sites": [["V", "4i", 0.4096, 0, 0.1986], ["Ru", "2a", 0, 0, 0], ["Pt", "4i", 0.202, 0, 0.612]], "relaxed_in": "r²SCAN", "starting_structure": "a calculated one from the Alexandria database"}, "ground_state": {"method": "r²SCAN", "program": "dft", "energy_above_hull_meV_per_atom": 95, "magnetic_order": "antiferromagnetic"}, "notes_on_the_results": {"notes": ["Spin–orbit coupling is added to the collinear state by second variation. In r²SCAN the spin moments within atomic spheres are V ±1.12, Ru ±0.45 μB. The magnetic atoms are taken to be those of V.", "The easiest direction is b. Spins along [4 0 −1] cost 0.137 meV per magnetic atom more, and along [0.53 0 1], the hardest, 0.481. The barrier between the first two is K = 0.62 MJ/m³, to within about 0.04 from the k-points and how they are summed.", "In meV per magnetic atom, the energy along [4 0 −1] less that along b is made of +0.148 from spin–orbit coupling in second variation with smearing, −0.018 from removing the smearing and +0.007 from the dipolar fields between the atoms (without a sample's shape). Half the change in each element's spin–orbit energy is V +0.063, Ru −0.005, Pt +0.109. That splits what two elements cause together equally between them, and would add up to the first part if second order were exact.", "Orbital moments are means over a site's atoms, projected on orthogonalised (Löwdin) atomic orbitals, in second variation, and positive where parallel to the atom's spin.", "The dipolar part is summed over the spin density of the run without spin–orbit coupling. It leaves out each atom's field on itself, taking an atom to be all the points that lie nearest to it.", "In its projected form, r²SCAN sees the spin density only along the direction that is being tested, so a tilt of the spins away from that direction has no exchange field. Symmetry lets the spins cant when they lie along some of these directions. The projected form leaves out the energy of that canting, which can exceed the whole anisotropy, and reverse its sign.", "The finest k-mesh has 2,400 points. The directions' energies are summed on it by tetrahedra, which have no smearing but converge more slowly with the k-mesh. The density, the spin and orbital moments and the elements' shares have a Gaussian smearing of 0.1 eV. The PAW data and the cutoff, of 627 eV, are the defaults of the DFT code."]}, "run_times": {"this_property": ["r²SCAN single point (10 atoms, 300 k-points, spin-polarised): 44 s on 8 vCPUs (Intel Xeon).", "NumPy and SciPy, dipolar sum over the spin density: 6 s on 8 vCPUs (Intel Xeon).", "r²SCAN single point with force-theorem magnetic anisotropy, continued from the converged state, 2 runs (10 atoms, 300 k-points, spin-polarised): 2.6 min and 10 min (2,400-point k-mesh for the non-self-consistent bands) on 8 vCPUs (Intel Xeon).", "Together these used 1.8 vCPU-hours."]}}